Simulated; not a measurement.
{"formula": "V2NiAl", "space_group": "P4/mmm", "property": "orbital make-up of the electronic states", "method": {"name": "r²SCAN, with Löwdin's projections of the states", "program": "our DFT code", "known_error": "In our tests on 61 crystals, our DFT code and VASP agreed within 0.05 eV on a centre and 1 point on a share nine times in ten, but another choice of orbitals often changes a share by 10 to 60% of itself, and typically moves a centre by 0.1 eV, or by 0.3 for an early metal's d and 0.7 for a metal's p."}, "notes": ["Our DFT code projects the states on free atoms' orbitals, made orthogonal by Löwdin's method, and our own script averages over energy, so counts and shares are approximate.", "A shell's centre is the mean energy of the middle 80% of its filled states, over all its element's atoms, and its marks are the means around their 10% and 90% points. Its count includes its share of the bonds, so a formally empty shell has one too.", "Energies are from the Fermi level, and states are counted down to −12 eV, or −17 for V 3d and Al 3p. A shell may have gaps between its marks, so its centre is a mean and needn't be a level. Weight in a distant band can pull a mark far out, and the centre too.", "Densities of states are of both spins, and are converged to about 5%, except beside narrow peaks and in dips. Those at the Fermi level are averaged over about 0.1 eV, so beside a steep edge they take in its tail.", "The rest of the states lies in shells that aren't named, such as most elements' outer s, or in no orbital, as between the atoms. Most metals' empty p shells aren't projected on, so their neighbours' counts and shares take in part of that weight.", "The remaining notes are on the crystal's structure and ground state.", "r²SCAN can give a metal moments that are too large, or that the real one lacks, and can choose the wrong order."], "values": {"filled_shells": {"V 3d": {"electrons_per_atom": 4.0, "centre_eV": -1.6, "lower_mark_eV": -3.6, "upper_mark_eV": -0.3}, "Ni 3d": {"electrons_per_atom": 8.8, "centre_eV": -2.04, "lower_mark_eV": -3.2, "upper_mark_eV": -0.7}, "Al 3p": {"electrons_per_atom": 2.6, "centre_eV": -3.15, "lower_mark_eV": -6.0, "upper_mark_eV": -0.8}}, "states_at_the_fermi_level_per_eV_per_atom": 1.0, "mean_states_per_eV_per_atom_in_ranges_from_the_fermi_level": {"−1.5 to 0 eV": 1.36, "−0.3 to 0 eV": 1.13, "0 to 0.3 eV": 0.75, "0 to 1.5 eV": 0.49}, "shares_at_the_fermi_level_percent": {"V 3d": 65, "Ni 3d": 23, "Al 3p": 5, "the rest": 7}, "states_at_the_fermi_level_per_eV_per_atom_of_its_element": {"V 3d": 1.31, "Ni 3d": 0.92, "Al 3p": 0.19}}, "structure": {"cell": {"a": 3.516, "c": 4.176}, "sites": [["V", "2e", 0, 0.5, 0.5], ["Ni", "1a", 0, 0, 0], ["Al", "1c", 0.5, 0.5, 0]], "relaxed_in": "r²SCAN", "starting_structure": "a calculated one from the Alexandria database"}, "ground_state": {"method": "r²SCAN", "program": "our DFT code", "energy_above_hull_meV_per_atom": 72, "magnetic_order": "antiferromagnetic"}, "notes_on_the_results": {"notes": ["Within 1.5 eV of the Fermi level the density of states, per eV and atom and averaged over about 0.1 eV, is highest (2.10) at −1.40 eV. It stays above half of that from −1.63 to −0.68 eV, which reaches beyond those 1.5 eV. Within 1.5 eV of the Fermi level it is lowest (0.31) at +1.10 eV."]}, "run_times": {"this_property": ["Our DFT code, r²SCAN single point with density of states (8 atoms, 500 k-points, 2,888-point k-mesh for the density of states, spin-polarised): 18 s on 16 vCPUs (AMD EPYC)."]}}